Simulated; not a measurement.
{"formula": "Sc3Pd3Ge2Si", "space_group": "P-62m", "property": "electric field gradients and quadrupole couplings", "method": {"name": "r²SCAN", "program": "our DFT code", "known_error": "In our tests on 74 crystals, 83 quadrupole couplings of various elements lay typically 10% from the measured ones, and within 25% four times in five, though small ones can be far off."}, "notes": ["The gradients are for atoms at rest. Vzz is the tensor's principal value of largest size. A coupling is the size of eQVzz/h, for the isotope's tabulated quadrupole moment Q (Stone, IAEA, INDC(NDS)-0833, 2021).", "The gradient at Pd is what is left of large parts that cancel. In our repeats of gradients over 0.3 × 10²¹ V/m² that passed our other checks, our DFT code's and VASP's sizes differed by over a quarter at 3 of 36 sites of Pd and 12 of 55 of Pt."], "caution": "Some of these results are doubtful; see the notes after them.", "values": {"sites": {"Sc": {"Vzz_1e21_V_per_m2": -0.58, "asymmetry": 0.71, "Vzz_axis": "at right angles to c", "isotope": "45Sc", "quadrupole_coupling_size_MHz": 3.11, "highest_NQR_line_MHz": 0.631}, "Pd": {"Vzz_1e21_V_per_m2": 2.97, "asymmetry": 0.54, "isotope": "105Pd", "quadrupole_coupling_size_MHz": 47.4, "highest_NQR_line_MHz": 13.5}, "Ge": {"Vzz_1e21_V_per_m2": -8.73, "asymmetry": 0.0, "isotope": "73Ge", "quadrupole_coupling_size_MHz": 41.4, "highest_NQR_line_MHz": 6.89}, "Si": {"Vzz_1e21_V_per_m2": -0.93, "asymmetry": 0.0}}}, "structure": {"cell": {"a": 6.702, "c": 3.882}, "sites": [["Sc", "3f", 0.4207, 0, 0], ["Pd", "3g", 0.7571, 0, 0.5], ["Ge", "2d", "1/3", "2/3", 0.5], ["Si", "1a", 0, 0, 0]], "relaxed_in": "r²SCAN", "starting_structure": "a guess, made by putting other elements into another crystal's structure, and relaxing or resizing it with learned potentials"}, "ground_state": {"method": "r²SCAN", "program": "our DFT code", "energy_above_hull_meV_per_atom": 0, "magnetic_order": "none"}, "notes_on_the_results": {"notes": ["At Pd, Ge and Si, a coarser mesh of k-points may change the gradient by up to a quarter, or by 0.04 × 10²¹ V/m² where it is small."]}, "run_times": {"this_property": ["Our DFT code, r²SCAN single point with electric field gradients (9 atoms, 3,024 k-points): 21 s on 16 vCPUs (AMD EPYC).", "Our DFT code, r²SCAN single point with electric field gradients (9 atoms, 1,600 k-points): 32 s on 4 vCPUs (AMD EPYC).", "Together these used 7.7 vCPU-minutes."]}}